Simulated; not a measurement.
{"formula": "Zr3Ti2Al3", "space_group": "P6_3/mcm", "property": "relaxed structure and formation energy", "method": {"name": "r²SCAN", "program": "dft", "known_error": "On alloys and other crystals with few anions or none in our tests, it missed measured formation enthalpies by 0.05 eV per atom and volumes by 1.5% on average. Its competing phases and elements may have used any of our builds. Put on one zero, their energies agreed within 0.13 meV per atom in nine of ten, but about one magnetic run in fifty ended in another state."}, "notes": ["A learned potential took the relaxation's first steps, and DFT finished it. No distortion of lower symmetry was looked for, except any that an order of spins or orbitals brings, so the crystal may be unstable against one.", "The hull is built from a list of measured and predicted phases of these elements, in the same method. Most of those were relaxed by a learned potential and then loosely by DFT, which in a few left the potential's cell as it was.", "In our tests the cohesive energies of 22 transition metals missed by 0.4 eV per atom on average, and a compound carries its elements' errors in proportion.", "The states at the Fermi level are averaged over about 0.1 eV.", "The formation energy is relative to ω-Zr (lower in r²SCAN than its usual form), ω-Ti (lower in r²SCAN than its usual form) and fcc Al.", "Our list of phases has no other structure of this formula, so none was compared.", "r²SCAN can give a metal moments that are too large, or that the real one lacks, and can choose the wrong order."], "values": {"formation_energy_eV_per_atom": -0.412, "energy_above_hull_meV_per_atom": 30, "cohesive_energy_eV_per_atom": 5.06, "band_gap_eV": 0.0, "states_at_fermi_level_per_eV_per_atom": 0.97, "unenhanced_sommerfeld_coefficient_mJ_per_K2_per_mol_of_atoms": 2.29, "density_g_per_cm3": 4.86, "volume_Å3_per_atom": 19.22, "magnetic_order": "antiferromagnetic", "kind_of_order_is_decided_in_this_method": true, "net_moment_μB_per_formula_unit": 0.0, "dimensions_of_bonding": 3, "is_polar": false, "nearest_neighbours_Å": {"Ti–Ti": 2.71, "Ti–Al": 2.81, "Zr–Al": 2.85}, "neighbours": {"Zr": "5 Al (2 at 2.85, 1 at 2.88 and 2 at 3.02 Å), 6 Zr (4 at 3.33 and 2 at 3.36 Å) and 4 Ti at 3.43 Å", "Ti": "2 Ti at 2.71 Å, 6 Al at 2.81 Å and 6 Zr at 3.43 Å", "Al": "4 Ti at 2.81 Å, 5 Zr (2 at 2.85, 1 at 2.88 and 2 at 3.02 Å) and 2 Al at 3.12 Å"}, "lowest_mixture_of_other_formulas": [{"formula": "Zr4Al3", "space_group": "P6/mmm", "share_of_atoms": 0.613, "formation_energy_eV_per_atom": -0.512, "structure_is_from": "the Materials Project"}, {"formula": "Ti3Al", "space_group": "P6_3/mmc", "share_of_atoms": 0.333, "formation_energy_eV_per_atom": -0.296, "structure_is_from": "the Materials Project"}, {"formula": "Zr6Al7", "space_group": "R-3m", "share_of_atoms": 0.054, "formation_energy_eV_per_atom": -0.558, "structure_is_by_analogy": true}], "energy_above_that_mixture_meV_per_atom": 30}, "structure": {"cell": {"a": 8.091, "c": 5.424}, "sites": [["Zr", "6g", 0.2395, 0, 0.25], ["Ti", "4d", "1/3", "2/3", 0], ["Al", "6g", 0.595, 0, 0.25]], "relaxed_in": "r²SCAN", "before_relaxation": {"source": "a calculated one, made by putting other elements into a structure from the Materials Project or the Crystallography Open Database and relaxing it with the learned potential PET-OMat", "space_group": "P6_3/mcm", "cell": {"a": 8.089, "c": 5.417}, "sites": [["Zr", "6g", 0.2392, 0, 0.25], ["Ti", "4d", "1/3", "2/3", 0], ["Al", "6g", 0.5951, 0, 0.25]]}}, "notes_on_the_results": {"notes": ["The relaxed crystal is itself among the listed phases, one built by analogy with a form of Zr₃Ti₂Ga₃."]}, "run_times": {"relaxation_and_ground_state": ["The learned potential PET-MAD, first guess at the structure, which DFT may not use (16 atoms): 14 s on 4 vCPUs (AMD EPYC).", "r²SCAN single point, 4 runs (16 atoms): from 10 s (175 k-points, light settings) to 26 s (175 k-points, spin-polarised, light settings) on 4 vCPUs, summing to 65 s.", "r²SCAN single point, 12 runs (spin-polarised): from 6 s (16 atoms, 200 k-points, light settings) to 65 s (32 atoms, 144 k-points, light settings) on 16 vCPUs (AMD EPYC), summing to 5.4 min.", "r²SCAN relaxation (16 atoms, 175 k-points, spin-polarised, 5 steps): 12 s on 16 vCPUs (AMD EPYC).", "r²SCAN single point, 3 runs (spin-polarised, light settings): from 35 s (16 atoms, 175 k-points) to 70 s (32 atoms, 126 k-points) on 16 vCPUs (AMD EPYC), summing to 2.8 min.", "r²SCAN single point (16 atoms, 175 k-points, spin-polarised, light settings): 2.1 min on 4 vCPUs (Intel Xeon).", "r²SCAN single point with band energies (32 atoms, 162 k-points, bands at 100 k-points, spin-polarised): 81 s on 16 vCPUs (AMD EPYC).", "Together these used 2.8 vCPU-hours."]}}